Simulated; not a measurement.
{"formula": "Rb3PbPu3Se8", "space_group": "R-3m", "property": "magnetic ground state among collinear orders", "method": {"name": "r²SCAN+rVV10", "program": "dft", "known_error": "On compounds of Ce, Yb and the actinides in our tests, it told rightly whether a magnet has a net moment or is an antiferromagnet in 29 of 41, and gave moments to 30 of 43 that have no magnetic order."}, "notes": ["The moments are spins alone, and a site's is that within a sphere whose radius is about 0.4 of its atom's shortest bond.", "A label such as Se1 counts that element's sites, in the structure's order.", "The values with spin–orbit coupling rest on a further run, with no atom moved and the spins started along c. All the others leave it out. A small change in an actinide's spin doesn't show that the coupling matters little.", "The polarisation is averaged over about 0.1 eV.", "A partly filled 5f shell has several states in r²SCAN, and a calculation can end in one that is up to 0.1 eV per atom above the lowest, with another gap and another ranking of the magnetic orders.", "The moments on plutonium are the spins alone, without the orbital moment, which opposes the spin and is usually as large or larger. The real moments on plutonium, and their order, may be quite different, or they may vanish. With five 5f electrons plutonium's real moment is about 1 μB at most, and with six it is zero, so a larger spin here doesn't mean a larger real moment.", "r²SCAN+rVV10 can give a metal moments that are too large, or that the real one lacks, and can choose the wrong order."], "caution": "Some of these results are doubtful; see the notes after them.", "structure": {"cell": {"a": 8.524, "c": 23.514}, "sites": [["Rb", "9d", 0.5, 0, 0.5], ["Pb", "3a", 0, 0, 0], ["Pu", "9e", 0.5, 0, 0], ["Se", "6c", 0, 0, 0.2674], ["Se", "18h", 0.1559, 0.8441, 0.6005]], "relaxed_in": "r²SCAN+rVV10", "starting_structure": "a calculated one from the Alexandria database"}, "values": {"magnetic_order": "ferromagnetic", "kind_of_order_is_decided_in_this_method": false, "net_moment_μB_per_formula_unit": 13.0, "magnetisation_T": 0.31, "site_moments_μB": {"Pu": [4.47, 4.43], "Se1": -0.09, "Se2": -0.12}, "spin_polarisation_at_fermi_level_percent": 100, "whole_band_gap_of_the_insulating_spin_eV": 1.9, "with_spin_orbit": {"sizes_of_spin_moments_μB": {"Pu": 4.21}, "net_spin_moment_μB_per_formula_unit": 12.58}, "without_it_on_the_same_k_points": {"sizes_of_spin_moments_μB": {"Pu": 4.43}, "net_spin_moment_μB_per_formula_unit": 13.0}, "list_of_orders_from_another_structure_or_filling": [{"order": "spins opposed in 2/3 of the Pu–Pu pairs at 4.25 Å and 2/3 at 8.23 Å", "energy_meV_per_magnetic_atom": -61}, {"order": "spins opposed in 2/3 of the Pu–Pu pairs at 4.25 Å and 1/3 at 8.23 Å", "energy_meV_per_magnetic_atom": -60}, {"order": "spins opposed in none of the Pu–Pu pairs at 4.25 Å and all at 8.23 Å", "energy_meV_per_magnetic_atom": -0.2}, {"order": "parallel spins", "energy_meV_per_magnetic_atom": 0}]}, "ground_state": {"method": "r²SCAN+rVV10", "program": "dft", "energy_above_hull_meV_per_atom": 32}, "notes_on_the_results": {"notes": ["By their coarse meshes of k-points, the list's energies can be several meV off.", "The magnetic order is undecided, since the lowest states are too close to rank with confidence. One of them has a net moment of 4.6 μB per formula unit, and the values are for another.", "This is the lowest state found from four collinear starts. The list's distances and energies, per Pu, are from rougher runs with fewer k-points, on the structure to which parallel spins first relaxed. With the two compared states relaxed and with the full k-points, the best other state lies 0.8 meV per Pu higher.", "Parallel spins gain 64 meV per Pu by a distortion that changes the crystal's symmetry, to which an opposed order led, and the comparison allows for that. Much of that gain may come from another filling of the f orbitals, and not from the atoms' moves.", "A distortion to a lower symmetry strains the crystal by up to 0.7% and shifts atoms by up to 0.02 Å, which is averaged out in the structure that is given.", "The list is from before parallel spins gained 64 meV per Pu, so its differences hold much of that gain, and aren't couplings of the spins.", "It is a half-metal, with its gap in the minority spin. r²SCAN puts the filled 5f levels of plutonium too high and the empty ones too low, which can close a gap, and then makes its magnetic order and spin polarisation unreliable.", "Spin–orbit coupling takes the ground state's density of states at the Fermi level from 0.59 to 0.85 per eV per atom. So large a change may come from a sharp peak, and is then unreliable."]}}